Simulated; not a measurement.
{"material": "amorphous Ta₀.₉Zr₀.₁O₁.₄₉N₀.₆₄ on GaN", "family": "amorphous insulators on GaN and silicon carbide", "design": {"channel": "GaN", "host": "Ta", "guest": "Zr", "share": 0.1, "nitrogen": 0.3}, "what": "one periodic stack of amorphous Ta₀.₉Zr₀.₁O₁.₄₉N₀.₆₄ and GaN(0001), with two interfaces", "formula": "Ga120Ta29Zr3H18N143O53", "method": "Quenched from the melt with the learned potential PET-MAD, and partly relaxed in r²SCAN with the channel's inner planes held. The barriers use this stack's line-up, HSE06 edges for the channel, and dielectric-dependent PBE0 edges for the vibrating glass. The channel is two mirrored halves, whose backs are capped with hydrogen and face each other across a gap.", "check_against_measurements": {"summary": "Barriers for holes were compared with 18 photoemission values from three groups, mostly of simple oxides on GaN. A change of insulator within one group's values was 0.63 eV off, against 1.03 eV for predicting no change, but among the metal oxides alone it was hardly better than predicting no change. Barriers for electrons failed the same check (1.6 eV off, no better than no change), and oxynitrides, the interface's own dipole and the other properties are unchecked.", "properties": {"barrier for holes": {"bar": "missed, with an error in a change of 0.63 eV, where 0.5 was allowed and predicting no change gives 1.03", "least_change_taken_as_resolved": "0.65 eV"}}, "failed": {"barrier for electrons": "an error in a change of 1.63 eV, against a bar of 0.50 and 1.60 for predicting no change"}}, "known_limit": "Against 12 measured cases on GaN and SiC, ten of this method's conduction edges were within about 0.8 eV, as often high as low. MgO's was about 3 eV too low, and that of an oxide of Al and Ti 1.5 eV too high. So a change in the barrier for electrons between insulators was no better than predicting none.", "caveats": ["By our own rule, a cell is partly crystallised if its cations' strongest Bragg peak is over half a perfect crystal's. Glassy ones have 0.15 to 0.4 of it, and some lie between.", "The hybrid's gaps of these glasses can miss those of real films by about 2 eV either way. Silica's is 9.9 eV against a measured 8.9 (Afanas'ev and Stesmans, 2000), and MgO's barriers on GaN are 2.3 eV for holes and 0.1 for electrons, against a measured 1.2 and 2.8 (Supardan and colleagues, 2019)."], "against_photoemission": "This very pair wasn't compared. In the check's Ta₂O₅ on GaN, the insulator's conduction edge over the channel's valence edge is 0.78 eV above one group's measured value, and the barrier for holes is 0.44 eV above one group's measured value. Nitrogen moves the valence edge, and this design may miss by another amount.", "quench_ps": 13.8, "partly_crystallised": false, "strongest_bragg_peak_of_the_cations": 0.255, "barriers_ev": {"electrons": 0.378, "holes": 0.297}, "r2scan_gap_at_one_k_point_ev": 2.056, "largest_force_left_ev_angstrom": 0.08, "structure_from_learned_potential": {"lattice_angstrom": [[9.567, 5.524, 0.0], [-9.567, 5.524, 0.0], [0.0, 0.0, 44.616]], "sites_fractional": [["Ga", 0.9975, 0.4988, 0.6271], ["Ga", 0.1642, 0.8312, 0.6287], ["Ga", 0.9986, 0.0015, 0.6277], ["Ga", 0.1688, 0.3377, 0.6248], ["Ga", 0.3304, 0.6668, 0.6289], ["Ga", 0.3297, 0.1651, 0.6266], ["Ga", 0.499, 0.5021, 0.6273], ["Ga", 0.6658, 0.8321, 0.6302], ["Ga", 0.4958, 0.9991, 0.629], ["Ga", 0.663, 0.3347, 0.631], ["Ga", 0.8351, 0.6716, 0.633], ["Ga", 0.8303, 0.1655, 0.6271], ["N", 0.1633, 0.6644, 0.6138], ["N", 0.3295, 0.9971, 0.6137], ["N", 0.1641, 0.1673, 0.6134], ["N", 0.3334, 0.5042, 0.6126], ["N", 0.5012, 0.8353, 0.6149], ["N", 0.4964, 0.3335, 0.6141], ["N", 0.6713, 0.6687, 0.6149], ["N", 0.8304, 0.9989, 0.6146], ["N", 0.6637, 0.1667, 0.6151], ["N", 0.8307, 0.5022, 0.6162], ["N", 0.9994, 0.8345, 0.6149], ["N", 0.9965, 0.3332, 0.6133], ["Ga", 0.1668, 0.6665, 0.5704], ["Ga", 0.3328, 0.999, 0.5704], ["Ga", 0.1663, 0.1662, 0.5699], ["Ga", 0.3341, 0.5014, 0.5698], ["Ga", 0.5007, 0.8338, 0.5712], ["Ga", 0.5, 0.3337, 0.5706], ["Ga", 0.6684, 0.6676, 0.5713], ["Ga", 0.8324, 0.9992, 0.5707], ["Ga", 0.6658, 0.1668, 0.5711], ["Ga", 0.8322, 0.5007, 0.5716], ["Ga", 0.9995, 0.8326, 0.5711], ["Ga", 0.9992, 0.3335, 0.5698], ["N", 0.0, 0.5, 0.5563], ["N", 0.1667, 0.8333, 0.5563], ["N", 0.0, 0.0, 0.5563], ["N", 0.1667, 0.3333, 0.5563], ["N", 0.3333, 0.6667, 0.5563], ["N", 0.3333, 0.1667, 0.5563], ["N", 0.5, 0.5, 0.5563], ["N", 0.6667, 0.8333, 0.5563], ["N", 0.5, 0.0, 0.5563], ["N", 0.6667, 0.3333, 0.5563], ["N", 0.8333, 0.6667, 0.5563], ["N", 0.8333, 0.1667, 0.5563], ["Ga", 0.0, 0.5, 0.5124], ["Ga", 0.1667, 0.8333, 0.5124], ["Ga", 0.0, 0.0, 0.5124], ["Ga", 0.1667, 0.3333, 0.5124], ["Ga", 0.3333, 0.6667, 0.5124], ["Ga", 0.3333, 0.1667, 0.5124], ["Ga", 0.5, 0.5, 0.5124], ["Ga", 0.6667, 0.8333, 0.5124], ["Ga", 0.5, 0.0, 0.5124], ["Ga", 0.6667, 0.3333, 0.5124], ["Ga", 0.8333, 0.6667, 0.5124], ["Ga", 0.8333, 0.1667, 0.5124], ["N", 0.1667, 0.6667, 0.4981], ["N", 0.3333, 1.0, 0.4981], ["N", 0.1667, 0.1667, 0.4981], ["N", 0.3333, 0.5, 0.4981], ["N", 0.5, 0.8333, 0.4981], ["N", 0.5, 0.3333, 0.4981], ["N", 0.6667, 0.6667, 0.4981], ["N", 0.8333, 1.0, 0.4981], ["N", 0.6667, 0.1667, 0.4981], ["N", 0.8333, 0.5, 0.4981], ["N", 0.0, 0.8333, 0.4981], ["N", 1.0, 0.3333, 0.4981], ["Ga", 0.1667, 0.6667, 0.4542], ["Ga", 0.3333, 1.0, 0.4542], ["Ga", 0.1667, 0.1667, 0.4542], ["Ga", 0.3333, 0.5, 0.4542], ["Ga", 0.5, 0.8333, 0.4542], ["Ga", 0.5, 0.3333, 0.4542], ["Ga", 0.6667, 0.6667, 0.4542], ["Ga", 0.8333, 1.0, 0.4542], ["Ga", 0.6667, 0.1667, 0.4542], ["Ga", 0.8333, 0.5, 0.4542], ["Ga", 0.0, 0.8333, 0.4542], ["Ga", 1.0, 0.3333, 0.4542], ["N", 0.0, 0.5, 0.4399], ["N", 0.1667, 0.8333, 0.4399], ["N", 0.0, 0.0, 0.4399], ["N", 0.1667, 0.3333, 0.4399], ["N", 0.3333, 0.6667, 0.4399], ["N", 0.3333, 0.1667, 0.4399], ["N", 0.5, 0.5, 0.4399], ["N", 0.6667, 0.8333, 0.4399], ["N", 0.5, 0.0, 0.4399], ["N", 0.6667, 0.3333, 0.4399], ["N", 0.8333, 0.6667, 0.4399], ["N", 0.8333, 0.1667, 0.4399], ["Ga", 0.0, 0.5, 0.396], ["Ga", 0.1667, 0.8333, 0.396], ["Ga", 0.0, 0.0, 0.396], ["Ga", 0.1667, 0.3333, 0.396], ["Ga", 0.3333, 0.6667, 0.396], ["Ga", 0.3333, 0.1667, 0.396], ["Ga", 0.5, 0.5, 0.396], ["Ga", 0.6667, 0.8333, 0.396], ["Ga", 0.5, 0.0, 0.396], ["Ga", 0.6667, 0.3333, 0.396], ["Ga", 0.8333, 0.6667, 0.396], ["Ga", 0.8333, 0.1667, 0.396], ["N", 0.1667, 0.6667, 0.3817], ["N", 0.3333, 1.0, 0.3817], ["N", 0.1667, 0.1667, 0.3817], ["N", 0.3333, 0.5, 0.3817], ["N", 0.5, 0.8333, 0.3817], ["N", 0.5, 0.3333, 0.3817], ["N", 0.6667, 0.6667, 0.3817], ["N", 0.8333, 1.0, 0.3817], ["N", 0.6667, 0.1667, 0.3817], ["N", 0.8333, 0.5, 0.3817], ["N", 0.0, 0.8333, 0.3817], ["N", 1.0, 0.3333, 0.3817], ["H", 0.3333, 1.0, 0.3588], ["H", 0.1667, 0.1667, 0.3588], ["H", 0.3333, 0.5, 0.3588], ["H", 0.5, 0.8333, 0.3588], ["H", 0.6667, 0.6667, 0.3588], ["H", 0.6667, 0.1667, 0.3588], ["H", 0.8333, 0.5, 0.3588], ["H", 0.0, 0.8333, 0.3588], ["H", 1.0, 0.3333, 0.3588], ["Ga", 0.0016, 0.4993, 0.0004], ["Ga", 0.1661, 0.8339, 0.0013], ["Ga", 0.9997, 0.9996, 0.0021], ["Ga", 0.1775, 0.3418, 0.9959], ["Ga", 0.335, 0.6728, 0.0029], ["Ga", 0.3364, 0.1687, 0.9957], ["Ga", 0.5068, 0.5062, 0.0017], ["Ga", 0.6683, 0.8342, 0.0001], ["Ga", 0.5039, 0.0046, 0.0007], ["Ga", 0.6725, 0.3395, 0.9986], ["Ga", 0.8396, 0.6696, 0.0002], ["Ga", 0.8365, 0.1681, 0.0013], ["N", 0.1641, 0.6666, 0.0155], ["N", 0.3357, 0.0048, 0.0129], ["N", 0.1718, 0.1717, 0.0114], ["N", 0.338, 0.505, 0.0147], ["N", 0.5037, 0.8382, 0.0156], ["N", 0.5014, 0.3321, 0.0126], ["N", 0.6737, 0.6716, 0.0148], ["N", 0.8331, 0.0011, 0.0147], ["N", 0.6695, 0.172, 0.0141], ["N", 0.8367, 0.5007, 0.0146], ["N", 0.0019, 0.8356, 0.0164], ["N", 0.0081, 0.3345, 0.0135], ["Ga", 0.1656, 0.6665, 0.0588], ["Ga", 0.3337, 0.0014, 0.0575], ["Ga", 0.1685, 0.1685, 0.0569], ["Ga", 0.3333, 0.4999, 0.0582], ["Ga", 0.5009, 0.8342, 0.0587], ["Ga", 0.5001, 0.332, 0.0573], ["Ga", 0.6682, 0.6678, 0.0583], ["Ga", 0.8328, 0.9998, 0.0584], ["Ga", 0.667, 0.1678, 0.058], ["Ga", 0.8337, 0.5, 0.0581], ["Ga", 0.9998, 0.833, 0.059], ["Ga", 0.0021, 0.3338, 0.0576], ["N", 0.0, 0.5, 0.0726], ["N", 0.1667, 0.8333, 0.0726], ["N", 0.0, 0.0, 0.0726], ["N", 0.1667, 0.3333, 0.0726], ["N", 0.3333, 0.6667, 0.0726], ["N", 0.3333, 0.1667, 0.0726], ["N", 0.5, 0.5, 0.0726], ["N", 0.6667, 0.8333, 0.0726], ["N", 0.5, 0.0, 0.0726], ["N", 0.6667, 0.3333, 0.0726], ["N", 0.8333, 0.6667, 0.0726], ["N", 0.8333, 0.1667, 0.0726], ["Ga", 0.0, 0.5, 0.1164], ["Ga", 0.1667, 0.8333, 0.1164], ["Ga", 0.0, 0.0, 0.1164], ["Ga", 0.1667, 0.3333, 0.1164], ["Ga", 0.3333, 0.6667, 0.1164], ["Ga", 0.3333, 0.1667, 0.1164], ["Ga", 0.5, 0.5, 0.1164], ["Ga", 0.6667, 0.8333, 0.1164], ["Ga", 0.5, 0.0, 0.1164], ["Ga", 0.6667, 0.3333, 0.1164], ["Ga", 0.8333, 0.6667, 0.1164], ["Ga", 0.8333, 0.1667, 0.1164], ["N", 0.1667, 0.6667, 0.1308], ["N", 0.3333, 1.0, 0.1308], ["N", 0.1667, 0.1667, 0.1308], ["N", 0.3333, 0.5, 0.1308], ["N", 0.5, 0.8333, 0.1308], ["N", 0.5, 0.3333, 0.1308], ["N", 0.6667, 0.6667, 0.1308], ["N", 0.8333, 1.0, 0.1308], ["N", 0.6667, 0.1667, 0.1308], ["N", 0.8333, 0.5, 0.1308], ["N", 0.0, 0.8333, 0.1308], ["N", 1.0, 0.3333, 0.1308], ["Ga", 0.1667, 0.6667, 0.1746], ["Ga", 0.3333, 1.0, 0.1746], ["Ga", 0.1667, 0.1667, 0.1746], ["Ga", 0.3333, 0.5, 0.1746], ["Ga", 0.5, 0.8333, 0.1746], ["Ga", 0.5, 0.3333, 0.1746], ["Ga", 0.6667, 0.6667, 0.1746], ["Ga", 0.8333, 1.0, 0.1746], ["Ga", 0.6667, 0.1667, 0.1746], ["Ga", 0.8333, 0.5, 0.1746], ["Ga", 0.0, 0.8333, 0.1746], ["Ga", 1.0, 0.3333, 0.1746], ["N", 0.0, 0.5, 0.189], ["N", 0.1667, 0.8333, 0.189], ["N", 0.0, 0.0, 0.189], ["N", 0.1667, 0.3333, 0.189], ["N", 0.3333, 0.6667, 0.189], ["N", 0.3333, 0.1667, 0.189], ["N", 0.5, 0.5, 0.189], ["N", 0.6667, 0.8333, 0.189], ["N", 0.5, 0.0, 0.189], ["N", 0.6667, 0.3333, 0.189], ["N", 0.8333, 0.6667, 0.189], ["N", 0.8333, 0.1667, 0.189], ["Ga", 0.0, 0.5, 0.2328], ["Ga", 0.1667, 0.8333, 0.2328], ["Ga", 0.0, 0.0, 0.2328], ["Ga", 0.1667, 0.3333, 0.2328], ["Ga", 0.3333, 0.6667, 0.2328], ["Ga", 0.3333, 0.1667, 0.2328], ["Ga", 0.5, 0.5, 0.2328], ["Ga", 0.6667, 0.8333, 0.2328], ["Ga", 0.5, 0.0, 0.2328], ["Ga", 0.6667, 0.3333, 0.2328], ["Ga", 0.8333, 0.6667, 0.2328], ["Ga", 0.8333, 0.1667, 0.2328], ["N", 0.1667, 0.6667, 0.2472], ["N", 0.3333, 1.0, 0.2472], ["N", 0.1667, 0.1667, 0.2472], ["N", 0.3333, 0.5, 0.2472], ["N", 0.5, 0.8333, 0.2472], ["N", 0.5, 0.3333, 0.2472], ["N", 0.6667, 0.6667, 0.2472], ["N", 0.8333, 1.0, 0.2472], ["N", 0.6667, 0.1667, 0.2472], ["N", 0.8333, 0.5, 0.2472], ["N", 0.0, 0.8333, 0.2472], ["N", 1.0, 0.3333, 0.2472], ["H", 0.3333, 1.0, 0.2701], ["H", 0.1667, 0.1667, 0.2701], ["H", 0.3333, 0.5, 0.2701], ["H", 0.5, 0.8333, 0.2701], ["H", 0.6667, 0.6667, 0.2701], ["H", 0.6667, 0.1667, 0.2701], ["H", 0.8333, 0.5, 0.2701], ["H", 0.0, 0.8333, 0.2701], ["H", 1.0, 0.3333, 0.2701], ["O", 0.533, 0.5117, 0.9614], ["O", 0.5833, 0.4683, 0.9084], ["Ta", 0.6906, 0.5786, 0.7472], ["N", 0.0632, 0.9471, 0.7227], ["O", 0.5402, 0.183, 0.7887], ["O", 0.4671, 0.8616, 0.899], ["Zr", 0.5519, 0.3767, 0.8012], ["O", 0.1535, 0.5854, 0.9], ["Ta", 0.2893, 0.1245, 0.9113], ["N", 0.0697, 0.2104, 0.717], ["O", 0.6421, 0.667, 0.717], ["O", 0.1446, 0.8406, 0.961], ["N", 0.5881, 0.0827, 0.8376], ["Zr", 0.8385, 0.842, 0.6998], ["O", 0.9311, 0.3415, 0.7277], ["O", 0.4956, 0.5108, 0.7632], ["O", 0.2988, 0.1329, 0.6679], ["O", 0.6094, 0.3754, 0.7496], ["N", 0.2333, 0.394, 0.9537], ["O", 0.7885, 0.9636, 0.9004], ["N", 0.5851, 0.147, 0.7305], ["O", 0.3596, 0.2553, 0.7789], ["O", 0.7139, 0.3665, 0.9564], ["Ta", 0.5768, 0.9091, 0.8242], ["Ta", 0.9947, 0.1126, 0.8224], ["O", 0.8332, 0.5264, 0.7263], ["O", 0.3863, 0.7936, 0.8403], ["N", 0.6018, 0.7679, 0.8561], ["O", 0.8391, 0.282, 0.853], ["N", 0.5571, 0.903, 0.7823], ["Ta", 0.9591, 0.1824, 0.7573], ["O", 0.085, 0.0971, 0.9146], ["O", 0.3339, 0.9825, 0.7212], ["Ta", 0.4898, 0.8371, 0.9406], ["O", 0.1952, 0.1878, 0.8277], ["O", 0.8624, 0.4734, 0.9058], ["N", 0.318, 0.7023, 0.961], ["O", 0.9978, 0.0096, 0.6696], ["N", 0.3442, 0.6932, 0.6703], ["Ta", 0.3233, 0.3699, 0.746], ["O", 0.8575, 0.1821, 0.669], ["O", 0.9943, 0.7429, 0.7928], ["N", 0.8747, 0.7053, 0.676], ["O", 0.7148, 0.5799, 0.7907], ["Ta", 0.6205, 0.9816, 0.7435], ["O", 0.4898, 0.5373, 0.6664], ["Ta", 0.6196, 0.218, 0.8668], ["Zr", 0.0367, 0.443, 0.8687], ["Ta", 0.0059, 0.8479, 0.9384], ["O", 0.0601, 0.2621, 0.8586], ["O", 0.4394, 0.1511, 0.8859], ["O", 0.002, 0.5624, 0.8402], ["O", 0.1611, 0.3468, 0.666], ["N", 0.4032, 0.6045, 0.9137], ["O", 0.8039, 0.0046, 0.7323], ["Ta", 0.31, 0.8158, 0.7002], ["O", 0.9689, 0.9622, 0.9618], ["N", 0.6166, 0.3043, 0.6712], ["N", 0.9912, 0.0387, 0.7811], ["N", 0.9519, 0.9887, 0.8575], ["Ta", 0.4209, 0.7044, 0.8729], ["O", 0.9743, 0.2981, 0.9077], ["O", 0.6921, 0.1933, 0.9052], ["O", 0.1539, 0.7922, 0.6697], ["O", 0.7827, 0.0312, 0.823], ["O", 0.0131, 0.4737, 0.9577], ["Ta", 0.7963, 0.8113, 0.8701], ["N", 0.6717, 0.3657, 0.8375], ["Ta", 0.766, 0.2344, 0.8117], ["O", 0.6746, 0.8246, 0.6721], ["O", 0.233, 0.9776, 0.7734], ["Ta", 0.7662, 0.5572, 0.924], ["Ta", 0.0083, 0.3127, 0.6895], ["O", 0.5072, 0.9951, 0.9589], ["Ta", 0.9585, 0.1179, 0.8929], ["N", 0.1421, 0.6926, 0.7219], ["Ta", 0.4019, 0.1252, 0.7567], ["Ta", 0.0383, 0.9003, 0.7657], ["Ta", 0.9922, 0.633, 0.6951], ["Ta", 0.2839, 0.3479, 0.8532], ["O", 0.6335, 0.8243, 0.959], ["N", 0.7773, 0.1713, 0.7683], ["N", 0.3474, 0.2241, 0.7223], ["Ta", 0.7637, 0.3295, 0.7478], ["O", 0.8213, 0.6902, 0.8433], ["O", 0.3437, 0.5058, 0.7178], ["O", 0.1585, 0.3323, 0.7658], ["O", 0.8537, 0.7651, 0.7473], ["O", 0.9946, 0.484, 0.6718], ["Ta", 0.4764, 0.1617, 0.6918], ["Ta", 0.4752, 0.6614, 0.6925], ["O", 0.8263, 0.177, 0.9602], ["O", 0.1701, 0.933, 0.9081], ["Ta", 0.1529, 0.1073, 0.6991], ["O", 0.3434, 0.1808, 0.9511], ["N", 0.4832, 0.8269, 0.7192], ["Ta", 0.4089, 0.4484, 0.9286], ["N", 0.311, 0.3035, 0.8928], ["N", 0.8219, 0.4117, 0.7886], ["O", 0.2617, 0.5128, 0.8561], ["O", 0.45, 0.4274, 0.8322], ["Ta", 0.8754, 0.5879, 0.8169], ["O", 0.97, 0.2598, 0.8034], ["Ta", 0.1952, 0.5398, 0.9384], ["N", 0.8647, 0.667, 0.9585], ["O", 0.4566, 0.9996, 0.6701], ["N", 0.854, 0.7408, 0.9039], ["Ta", 0.8233, 0.3044, 0.934]]}, "structure_after_r2scan": {"lattice_angstrom": [[9.567, 5.524, 0.0], [-9.567, 5.524, 0.0], [0.0, 0.0, 44.616]], "sites_fractional": [["Ga", 0.9973, 0.4975, 0.6275], ["Ga", 0.1637, 0.8294, 0.6292], ["Ga", 0.9985, 1.0, 0.6283], ["Ga", 0.1682, 0.3367, 0.6254], ["Ga", 0.3308, 0.6659, 0.6293], ["Ga", 0.3287, 0.1635, 0.6274], ["Ga", 0.4987, 0.501, 0.6274], ["Ga", 0.6654, 0.8305, 0.6306], ["Ga", 0.4956, 0.9978, 0.6292], ["Ga", 0.6619, 0.3324, 0.6314], ["Ga", 0.835, 0.6704, 0.6334], ["Ga", 0.8306, 0.1644, 0.6276], ["N", 0.1632, 0.6633, 0.6141], ["N", 0.3291, 0.9961, 0.6141], ["N", 0.1638, 0.1664, 0.6139], ["N", 0.333, 0.503, 0.6129], ["N", 0.5012, 0.8343, 0.6152], ["N", 0.4957, 0.3319, 0.6145], ["N", 0.6709, 0.6677, 0.6152], ["N", 0.8306, 0.9977, 0.6149], ["N", 0.6639, 0.1654, 0.6154], ["N", 0.8303, 0.5007, 0.6165], ["N", 0.9996, 0.8335, 0.6152], ["N", 0.9964, 0.3322, 0.6135], ["Ga", 0.1667, 0.6664, 0.5706], ["Ga", 0.3326, 0.9989, 0.5706], ["Ga", 0.1663, 0.1662, 0.5702], ["Ga", 0.334, 0.5013, 0.57], ["Ga", 0.5008, 0.8337, 0.5713], ["Ga", 0.4998, 0.3334, 0.5709], ["Ga", 0.6685, 0.6675, 0.5714], ["Ga", 0.8324, 0.999, 0.5709], ["Ga", 0.6658, 0.1666, 0.5713], ["Ga", 0.8322, 0.5007, 0.5718], ["Ga", 0.9995, 0.8325, 0.5713], ["Ga", 0.9992, 0.3335, 0.57], ["N", 0.0, 0.5, 0.5563], ["N", 0.1667, 0.8333, 0.5563], ["N", 0.0, 0.0, 0.5563], ["N", 0.1667, 0.3333, 0.5563], ["N", 0.3333, 0.6667, 0.5563], ["N", 0.3333, 0.1667, 0.5563], ["N", 0.5, 0.5, 0.5563], ["N", 0.6667, 0.8333, 0.5563], ["N", 0.5, 0.0, 0.5563], ["N", 0.6667, 0.3333, 0.5563], ["N", 0.8333, 0.6667, 0.5563], ["N", 0.8333, 0.1667, 0.5563], ["Ga", 0.0, 0.5, 0.5124], ["Ga", 0.1667, 0.8333, 0.5124], ["Ga", 0.0, 0.0, 0.5124], ["Ga", 0.1667, 0.3333, 0.5124], ["Ga", 0.3333, 0.6667, 0.5124], ["Ga", 0.3333, 0.1667, 0.5124], ["Ga", 0.5, 0.5, 0.5124], ["Ga", 0.6667, 0.8333, 0.5124], ["Ga", 0.5, 0.0, 0.5124], ["Ga", 0.6667, 0.3333, 0.5124], ["Ga", 0.8333, 0.6667, 0.5124], ["Ga", 0.8333, 0.1667, 0.5124], ["N", 0.1667, 0.6667, 0.4981], ["N", 0.3333, 1.0, 0.4981], ["N", 0.1667, 0.1667, 0.4981], ["N", 0.3333, 0.5, 0.4981], ["N", 0.5, 0.8333, 0.4981], ["N", 0.5, 0.3333, 0.4981], ["N", 0.6667, 0.6667, 0.4981], ["N", 0.8333, 1.0, 0.4981], ["N", 0.6667, 0.1667, 0.4981], ["N", 0.8333, 0.5, 0.4981], ["N", 0.0, 0.8333, 0.4981], ["N", 1.0, 0.3333, 0.4981], ["Ga", 0.1667, 0.6667, 0.4542], ["Ga", 0.3333, 1.0, 0.4542], ["Ga", 0.1667, 0.1667, 0.4542], ["Ga", 0.3333, 0.5, 0.4542], ["Ga", 0.5, 0.8333, 0.4542], ["Ga", 0.5, 0.3333, 0.4542], ["Ga", 0.6667, 0.6667, 0.4542], ["Ga", 0.8333, 1.0, 0.4542], ["Ga", 0.6667, 0.1667, 0.4542], ["Ga", 0.8333, 0.5, 0.4542], ["Ga", 0.0, 0.8333, 0.4542], ["Ga", 1.0, 0.3333, 0.4542], ["N", 0.0, 0.5, 0.4399], ["N", 0.1667, 0.8333, 0.4399], ["N", 0.0, 0.0, 0.4399], ["N", 0.1667, 0.3333, 0.4399], ["N", 0.3333, 0.6667, 0.4399], ["N", 0.3333, 0.1667, 0.4399], ["N", 0.5, 0.5, 0.4399], ["N", 0.6667, 0.8333, 0.4399], ["N", 0.5, 0.0, 0.4399], ["N", 0.6667, 0.3333, 0.4399], ["N", 0.8333, 0.6667, 0.4399], ["N", 0.8333, 0.1667, 0.4399], ["Ga", 0.0, 0.5, 0.396], ["Ga", 0.1667, 0.8333, 0.396], ["Ga", 0.0, 0.0, 0.396], ["Ga", 0.1667, 0.3333, 0.396], ["Ga", 0.3333, 0.6667, 0.396], ["Ga", 0.3333, 0.1667, 0.396], ["Ga", 0.5, 0.5, 0.396], ["Ga", 0.6667, 0.8333, 0.396], ["Ga", 0.5, 0.0, 0.396], ["Ga", 0.6667, 0.3333, 0.396], ["Ga", 0.8333, 0.6667, 0.396], ["Ga", 0.8333, 0.1667, 0.396], ["N", 0.1667, 0.6667, 0.3817], ["N", 0.3333, 1.0, 0.3817], ["N", 0.1667, 0.1667, 0.3817], ["N", 0.3333, 0.5, 0.3817], ["N", 0.5, 0.8333, 0.3817], ["N", 0.5, 0.3333, 0.3817], ["N", 0.6667, 0.6667, 0.3817], ["N", 0.8333, 1.0, 0.3817], ["N", 0.6667, 0.1667, 0.3817], ["N", 0.8333, 0.5, 0.3817], ["N", 0.0, 0.8333, 0.3817], ["N", 1.0, 0.3333, 0.3817], ["H", 0.3333, 1.0, 0.3588], ["H", 0.1667, 0.1667, 0.3588], ["H", 0.3333, 0.5, 0.3588], ["H", 0.5, 0.8333, 0.3588], ["H", 0.6667, 0.6667, 0.3588], ["H", 0.6667, 0.1667, 0.3588], ["H", 0.8333, 0.5, 0.3588], ["H", 0.0, 0.8333, 0.3588], ["H", 1.0, 0.3333, 0.3588], ["Ga", 0.0016, 0.4975, 0.9997], ["Ga", 0.1644, 0.8345, 0.0009], ["Ga", 0.9956, 0.9954, 0.0023], ["Ga", 0.1764, 0.3377, 0.9965], ["Ga", 0.3339, 0.6696, 0.0019], ["Ga", 0.3337, 0.1652, 0.9954], ["Ga", 0.5091, 0.5049, 0.9991], ["Ga", 0.6691, 0.8335, 0.9999], ["Ga", 0.5024, 0.0031, 0.0014], ["Ga", 0.6711, 0.3361, 0.9995], ["Ga", 0.8407, 0.6677, 0.0007], ["Ga", 0.8358, 0.1671, 0.0017], ["N", 0.1643, 0.6665, 0.0145], ["N", 0.3346, 0.0034, 0.0133], ["N", 0.1691, 0.1669, 0.0116], ["N", 0.3406, 0.5037, 0.0139], ["N", 0.5019, 0.8356, 0.0152], ["N", 0.4997, 0.3308, 0.0122], ["N", 0.6728, 0.6694, 0.0143], ["N", 0.8308, 0.0001, 0.0154], ["N", 0.6683, 0.1695, 0.0146], ["N", 0.8371, 0.4978, 0.0149], ["N", 0.0011, 0.8336, 0.017], ["N", 0.0082, 0.3335, 0.0138], ["Ga", 0.1656, 0.6666, 0.0583], ["Ga", 0.3332, 0.0012, 0.0576], ["Ga", 0.1679, 0.1675, 0.0569], ["Ga", 0.3343, 0.5001, 0.0577], ["Ga", 0.5006, 0.8337, 0.0585], ["Ga", 0.4995, 0.3323, 0.057], ["Ga", 0.6676, 0.6672, 0.0579], ["Ga", 0.8324, 0.9996, 0.0587], ["Ga", 0.6669, 0.1675, 0.0583], ["Ga", 0.8341, 0.4998, 0.0583], ["Ga", 0.9998, 0.8328, 0.0593], ["Ga", 0.002, 0.3338, 0.0577], ["N", 0.0, 0.5, 0.0726], ["N", 0.1667, 0.8333, 0.0726], ["N", 0.0, 0.0, 0.0726], ["N", 0.1667, 0.3333, 0.0726], ["N", 0.3333, 0.6667, 0.0726], ["N", 0.3333, 0.1667, 0.0726], ["N", 0.5, 0.5, 0.0726], ["N", 0.6667, 0.8333, 0.0726], ["N", 0.5, 0.0, 0.0726], ["N", 0.6667, 0.3333, 0.0726], ["N", 0.8333, 0.6667, 0.0726], ["N", 0.8333, 0.1667, 0.0726], ["Ga", 0.0, 0.5, 0.1164], ["Ga", 0.1667, 0.8333, 0.1164], ["Ga", 0.0, 0.0, 0.1164], ["Ga", 0.1667, 0.3333, 0.1164], ["Ga", 0.3333, 0.6667, 0.1164], ["Ga", 0.3333, 0.1667, 0.1164], ["Ga", 0.5, 0.5, 0.1164], ["Ga", 0.6667, 0.8333, 0.1164], ["Ga", 0.5, 0.0, 0.1164], ["Ga", 0.6667, 0.3333, 0.1164], ["Ga", 0.8333, 0.6667, 0.1164], ["Ga", 0.8333, 0.1667, 0.1164], ["N", 0.1667, 0.6667, 0.1308], ["N", 0.3333, 1.0, 0.1308], ["N", 0.1667, 0.1667, 0.1308], ["N", 0.3333, 0.5, 0.1308], ["N", 0.5, 0.8333, 0.1308], ["N", 0.5, 0.3333, 0.1308], ["N", 0.6667, 0.6667, 0.1308], ["N", 0.8333, 1.0, 0.1308], ["N", 0.6667, 0.1667, 0.1308], ["N", 0.8333, 0.5, 0.1308], ["N", 0.0, 0.8333, 0.1308], ["N", 1.0, 0.3333, 0.1308], ["Ga", 0.1667, 0.6667, 0.1746], ["Ga", 0.3333, 1.0, 0.1746], ["Ga", 0.1667, 0.1667, 0.1746], ["Ga", 0.3333, 0.5, 0.1746], ["Ga", 0.5, 0.8333, 0.1746], ["Ga", 0.5, 0.3333, 0.1746], ["Ga", 0.6667, 0.6667, 0.1746], ["Ga", 0.8333, 1.0, 0.1746], ["Ga", 0.6667, 0.1667, 0.1746], ["Ga", 0.8333, 0.5, 0.1746], ["Ga", 0.0, 0.8333, 0.1746], ["Ga", 1.0, 0.3333, 0.1746], ["N", 0.0, 0.5, 0.189], ["N", 0.1667, 0.8333, 0.189], ["N", 0.0, 0.0, 0.189], ["N", 0.1667, 0.3333, 0.189], ["N", 0.3333, 0.6667, 0.189], ["N", 0.3333, 0.1667, 0.189], ["N", 0.5, 0.5, 0.189], ["N", 0.6667, 0.8333, 0.189], ["N", 0.5, 0.0, 0.189], ["N", 0.6667, 0.3333, 0.189], ["N", 0.8333, 0.6667, 0.189], ["N", 0.8333, 0.1667, 0.189], ["Ga", 0.0, 0.5, 0.2328], ["Ga", 0.1667, 0.8333, 0.2328], ["Ga", 0.0, 0.0, 0.2328], ["Ga", 0.1667, 0.3333, 0.2328], ["Ga", 0.3333, 0.6667, 0.2328], ["Ga", 0.3333, 0.1667, 0.2328], ["Ga", 0.5, 0.5, 0.2328], ["Ga", 0.6667, 0.8333, 0.2328], ["Ga", 0.5, 0.0, 0.2328], ["Ga", 0.6667, 0.3333, 0.2328], ["Ga", 0.8333, 0.6667, 0.2328], ["Ga", 0.8333, 0.1667, 0.2328], ["N", 0.1667, 0.6667, 0.2472], ["N", 0.3333, 1.0, 0.2472], ["N", 0.1667, 0.1667, 0.2472], ["N", 0.3333, 0.5, 0.2472], ["N", 0.5, 0.8333, 0.2472], ["N", 0.5, 0.3333, 0.2472], ["N", 0.6667, 0.6667, 0.2472], ["N", 0.8333, 1.0, 0.2472], ["N", 0.6667, 0.1667, 0.2472], ["N", 0.8333, 0.5, 0.2472], ["N", 0.0, 0.8333, 0.2472], ["N", 1.0, 0.3333, 0.2472], ["H", 0.3333, 1.0, 0.2701], ["H", 0.1667, 0.1667, 0.2701], ["H", 0.3333, 0.5, 0.2701], ["H", 0.5, 0.8333, 0.2701], ["H", 0.6667, 0.6667, 0.2701], ["H", 0.6667, 0.1667, 0.2701], ["H", 0.8333, 0.5, 0.2701], ["H", 0.0, 0.8333, 0.2701], ["H", 1.0, 0.3333, 0.2701], ["O", 0.5453, 0.5044, 0.9583], ["O", 0.5627, 0.4215, 0.9078], ["Ta", 0.6867, 0.5739, 0.7483], ["N", 0.0598, 0.9405, 0.7235], ["O", 0.5384, 0.1785, 0.79], ["O", 0.451, 0.8341, 0.8998], ["Zr", 0.5449, 0.3702, 0.802], ["O", 0.151, 0.5711, 0.8984], ["Ta", 0.2722, 0.0958, 0.9117], ["N", 0.0669, 0.205, 0.7178], ["O", 0.6373, 0.6609, 0.7179], ["O", 0.14, 0.8582, 0.9614], ["N", 0.5738, 0.0703, 0.8394], ["Zr", 0.8341, 0.8353, 0.7005], ["O", 0.9291, 0.3392, 0.728], ["O", 0.4903, 0.5048, 0.7642], ["O", 0.2981, 0.1302, 0.6688], ["O", 0.6082, 0.3717, 0.7509], ["N", 0.2318, 0.3812, 0.9546], ["O", 0.7721, 0.9543, 0.9016], ["N", 0.5821, 0.1437, 0.7315], ["O", 0.3556, 0.2486, 0.7796], ["O", 0.7088, 0.3569, 0.958], ["Ta", 0.559, 0.8973, 0.8246], ["Ta", 0.9769, 0.0968, 0.8237], ["O", 0.8316, 0.5254, 0.7271], ["O", 0.3698, 0.7753, 0.8404], ["N", 0.5862, 0.7518, 0.856], ["O", 0.8277, 0.2693, 0.8538], ["N", 0.5417, 0.9014, 0.7827], ["Ta", 0.9545, 0.1728, 0.7584], ["O", 0.0606, 0.0638, 0.9183], ["O", 0.3323, 0.9775, 0.722], ["Ta", 0.4872, 0.8383, 0.9413], ["O", 0.1794, 0.1687, 0.8278], ["O", 0.8461, 0.4674, 0.9088], ["N", 0.3172, 0.6897, 0.9593], ["O", 0.9975, 0.0059, 0.6702], ["N", 0.3438, 0.689, 0.6709], ["Ta", 0.3172, 0.3624, 0.747], ["O", 0.8572, 0.1799, 0.6695], ["O", 0.9882, 0.7363, 0.7939], ["N", 0.8705, 0.7012, 0.6764], ["O", 0.7085, 0.5733, 0.792], ["Ta", 0.615, 0.9773, 0.7442], ["O", 0.4885, 0.5312, 0.6669], ["Ta", 0.6093, 0.2086, 0.8686], ["Zr", 0.0306, 0.4276, 0.8672], ["Ta", 0.9863, 0.8393, 0.9387], ["O", 0.0447, 0.2411, 0.8597], ["O", 0.4251, 0.1256, 0.8872], ["O", 0.994, 0.5519, 0.8409], ["O", 0.1591, 0.3462, 0.6664], ["N", 0.3826, 0.5604, 0.9098], ["O", 0.7982, 0.9978, 0.7335], ["Ta", 0.3087, 0.8114, 0.7008], ["O", 0.9361, 0.9391, 0.9639], ["N", 0.6151, 0.2985, 0.6716], ["N", 0.9816, 0.0282, 0.7821], ["N", 0.9363, 0.9731, 0.8593], ["Ta", 0.4024, 0.6814, 0.8722], ["O", 0.9696, 0.2905, 0.9081], ["O", 0.6847, 0.1829, 0.9064], ["O", 0.151, 0.7872, 0.6702], ["O", 0.7653, 0.0172, 0.8234], ["O", 0.0166, 0.4678, 0.9575], ["Ta", 0.7776, 0.7939, 0.8708], ["N", 0.6632, 0.3524, 0.8379], ["Ta", 0.7507, 0.221, 0.8127], ["O", 0.6721, 0.8193, 0.6725], ["O", 0.2283, 0.9706, 0.7744], ["Ta", 0.7397, 0.5394, 0.9274], ["Ta", 0.0072, 0.3099, 0.6903], ["O", 0.4974, 0.9918, 0.9595], ["Ta", 0.9462, 0.1004, 0.8948], ["N", 0.1413, 0.6852, 0.722], ["Ta", 0.3973, 0.1173, 0.7577], ["Ta", 0.0334, 0.8938, 0.7666], ["Ta", 0.9902, 0.629, 0.6956], ["Ta", 0.2682, 0.3239, 0.8534], ["O", 0.626, 0.817, 0.9591], ["N", 0.7739, 0.1663, 0.7688], ["N", 0.3441, 0.2177, 0.7237], ["Ta", 0.763, 0.3263, 0.7486], ["O", 0.8112, 0.6771, 0.845], ["O", 0.3396, 0.498, 0.7184], ["O", 0.1519, 0.3236, 0.7673], ["O", 0.8486, 0.7611, 0.7483], ["O", 0.9912, 0.481, 0.672], ["Ta", 0.4761, 0.1577, 0.6924], ["Ta", 0.4723, 0.6534, 0.6931], ["O", 0.8224, 0.1739, 0.9608], ["O", 0.1448, 0.9073, 0.9062], ["Ta", 0.1498, 0.1012, 0.7001], ["O", 0.3349, 0.1735, 0.9508], ["N", 0.4814, 0.8217, 0.7197], ["Ta", 0.3962, 0.415, 0.9276], ["N", 0.284, 0.2675, 0.8932], ["N", 0.8177, 0.4057, 0.7895], ["O", 0.2456, 0.4897, 0.8536], ["O", 0.4396, 0.4083, 0.8344], ["Ta", 0.8697, 0.5798, 0.8174], ["O", 0.9583, 0.2463, 0.8053], ["Ta", 0.1948, 0.5244, 0.9369], ["N", 0.8635, 0.6576, 0.9595], ["O", 0.4553, 0.9958, 0.6704], ["N", 0.8173, 0.7218, 0.9068], ["Ta", 0.8204, 0.3006, 0.9339]]}, "definitions": "The barrier for holes is the channel's valence edge less the insulator's, and that for electrons is the insulator's conduction edge less the channel's. By our own rule, the glass's valence edge passes over one filled level for every 20 anions, which in oxides usually puts it 0.2 to 0.7 eV under the highest, and with nitrogen can put it further. Its conduction edge passes over up to as many empty levels that are spread over fewer than ten atoms.", "run_times": ["r²SCAN and HSE06 on the channel's crystal (4 atoms): 11 s on 16 vCPUs (Intel Xeon).", "melt, quench and vibrations of the glass with PET-MAD, 6 runs (97 atoms): 1,882 to 1,998 s each on 4 vCPUs (AMD EPYC).", "r²SCAN relaxation of the glass in the DFT code, 6 runs (97 atoms): 167 to 480 s each on 16 vCPUs (AMD EPYC).", "levels of the glass in the DFT code, once with HSE06 and twice with dielectric-dependent PBE0, 6 runs (97 atoms): 187 to 452 s each on 16 vCPUs (AMD EPYC, Intel Xeon).", "melt and quench of the insulator on the channel with PET-MAD, 10 runs (276 atoms): 668 to 2,057 s each on 16 vCPUs (AMD EPYC, Intel Xeon).", "r²SCAN relaxation of the stack in the DFT code, 10 runs (366 atoms): 450 to 1,135 s each on 16 vCPUs (AMD EPYC, Intel Xeon)."]}